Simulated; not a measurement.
{"formula": "PdCu4Sb", "space_group": "F-43m", "property": "Mössbauer parameters", "of": {"nucleus": "121Sb"}, "method": {"name": "r²SCAN", "program": "dft", "known_error": "In our tests its isomer shifts missed 16 measured ones by 0.5 mm/s on average, and its quadrupole couplings missed 83 measured ones of various elements, three of them Sb's, by 10% in the median."}, "notes": ["The parameters are for atoms at rest. Velocities are for the γ ray of 37.13 keV.", "The isomer shift is against InSb, from the density at the nucleus by a straight line that is fitted to the measured shifts of 16 sites. In our tests that line put InSb itself at +0.47 mm/s, and not at zero. How well it ranks similar crystals hasn't been tested.", "The values leave out spin–orbit coupling."], "values": {"sites": {"Sb": {"isomer_shift_mm_per_s": -0.7, "quadrupole_coupling_mm_per_s": 0}}}, "structure": {"cell": {"a": 6.918}, "sites": [["Pd", "4a", 0, 0, 0], ["Cu", "16e", 0.6256, 0.6256, 0.6256], ["Sb", "4c", 0.25, 0.25, 0.25]], "relaxed_in": "r²SCAN", "starting_structure": "a calculated one from the Alexandria database"}, "ground_state": {"method": "r²SCAN", "program": "dft", "energy_above_hull_meV_per_atom": 132, "magnetic_order": "none"}, "notes_on_the_results": {"notes": ["By Löwdin's projections, Sb's valence shell holds 1.75 s and 3.62 p electrons. These counts move charge from anions to cations, so they compare only between sites with like neighbours, and to about 0.03 electron. In a few test crystals an s electron was worth about −19 mm/s of shift, and a p electron +1."]}, "run_times": {"this_property": ["r²SCAN single point with electric field gradients, 2 runs (6 atoms): 20 s (13×13×13 k-mesh) and 31 s (17×17×17 k-mesh) on 4 vCPUs (Intel Xeon).", "r²SCAN single point (6 atoms, 10×10×10 k-mesh): 17 s on 4 vCPUs (Intel Xeon).", "Together these used 4.5 vCPU-minutes."]}}